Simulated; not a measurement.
{"property": "energy of a planar fault", "host": "C", "host_structure": "diamond-cubic", "fault": "twin lamella three spacings thick on (1 1 1)", "series": ["The twin lamella three spacings thick on (1 1 1) in diamond-cubic crystals", "Planar faults in diamond-cubic C"], "definition": "The energy is the excess over the perfect crystal, for each unit of the fault's area. The energy is the whole inclusion's, with both its faces.", "method": "r²SCAN in our DFT code, with plane waves and PAW, in a periodic cell of 48 atoms with no vacuum, and one fault in its 49 Å. The stacking defines the structure, so none was searched for. The atoms and the cell relaxed along the normal, keeping the threefold symmetry. The plane waves faded out smoothly about a cutoff of 390 eV, with Gaussian smearing of 0.01 eV, and energies are taken to zero width. It was relaxed on 11×11×1 k-points, and its energy is on 18×18×1. Our DFT code's search for lower electronic states ran on each final structure, and included magnetic ones. HSE06, PBEsol and LDA repeated it as single points on r²SCAN's structures, at 390, 390 and 390 eV. The structures were scaled by 0.998 for PBEsol and 0.992 for LDA, which brings the pure host to that functional's own volume. HSE06 took the coarser mesh, and its energies add r²SCAN's change from that to the finer one. TASK gave band edges alone. As one of a random few per cent, r²SCAN's single points were repeated in VASP 6.6.1, at 520 eV and from our DFT code's moments, on the coarser mesh and with our DFT code's change to the finer one added. There is no spin–orbit coupling, and no vibration or temperature. Neighbours are listed out to 1.88 Å, or to 1.22 times the nearest one's distance if that is more.", "known_errors": "Against measured intrinsic, I2 and single Shockley faults in 20 semiconductors, the median error was 10% (6 mJ/m²) in r²SCAN, 11% in HSE06, 18% in PBEsol and 29% in LDA. r²SCAN missed by a factor of 1.7 to 4.6 in ZnO, where it was low, and in GaN, InN, BeO, ZnS and ZnSe, where it was high. Other stackings' energies weren't checked. Cells half as long again moved 14 faults' energies by 1.2 mJ/m² (0.5%) on average, and at most by 9 (2.5%).", "fault_energy_mJ_per_m2": {"r2SCAN": 245, "HSE06": 269, "PBEsol": 197, "LDA": 216, "r2SCAN in VASP": 234}, "agreement": "The methods agree on the sign. They span 72, or 31% of their mean size.", "band_edges": {"about": "These are one-electron levels of the repeated cell, with no exciton. Each shift is from the perfect crystal's edge, aligned by the atoms' potentials midway between faults, and a narrowing over the gap means that the bands overlap. r²SCAN looked for the edges at the crystal's valleys and along lines of the plane's zone, and the other functionals took its best k-points, which are in the cell's first two reciprocal vectors. A share is a level's within 6 Å of a fault's middle, where 25% of the atoms lie. A level that the fault binds weakly or repels depends on the faults' spacing. A shift away from the gap comes from the repetition, and a lone fault has none. Against 12 measured falls of an exciton's energy at stacking faults, HSE06's narrowing had a median error of 23% (0.03 eV). It was within 15% for six of seven faults in 4H-SiC and 78% too large for the (4,1) fault, and 31 to 52% too small in GaN, ZnO and GaAs. Other boundaries' levels weren't checked. Cells half as long again moved five narrowings by 0.02 eV (14%) on average, and more than doubled 3C-SiC's, which is polar.", "HSE06": {"perfect_gap_eV": 5.296, "narrowing_eV": -0.007, "last_filled_level": {"shift_eV": 0.034, "share_near_a_fault": 0.52, "k_in_the_plane": [0.0, 0.0]}, "first_empty_level": {"shift_eV": 0.041, "share_near_a_fault": 0.03, "k_in_the_plane": [0.365, 0.0]}}, "r2SCAN": {"perfect_gap_eV": 4.358, "narrowing_eV": -0.007, "last_filled_level": {"shift_eV": 0.033, "share_near_a_fault": 0.52, "k_in_the_plane": [0.0, 0.0]}, "first_empty_level": {"shift_eV": 0.04, "share_near_a_fault": 0.03, "k_in_the_plane": [0.365, 0.0]}}, "TASK": {"perfect_gap_eV": 4.326, "narrowing_eV": -0.008, "last_filled_level": {"shift_eV": 0.035, "share_near_a_fault": 0.5, "k_in_the_plane": [0.0, 0.0]}, "first_empty_level": {"shift_eV": 0.043, "share_near_a_fault": 0.03, "k_in_the_plane": [0.365, 0.0]}}, "agreement_on_the_narrowing": "Every method is within 0.01 of zero."}, "at_the_fault_r2SCAN": {"energy_for_each_cell_of_the_plane_meV": 84.0, "area_of_that_cell_ang2": 5.49, "on_the_coarser_mesh_mJ_per_m2": 245, "expansion_along_the_normal_ang": 0.056, "before_relaxing_mJ_per_m2": 298, "layers_by_cubic_or_hexagonal_stacking": "cccccccccchcchcccccccccc", "nearest_inequivalent_atoms": [{"element": "C", "height_ang": -4.4, "stacking": "cubic", "neighbours_ang": "4 C at 1.542", "bader_charge_e": 0.01}, {"element": "C", "height_ang": -3.88, "stacking": "hexagonal", "neighbours_ang": "3 C at 1.543, 1 C at 1.565", "bader_charge_e": -0.01}, {"element": "C", "height_ang": -2.31, "stacking": "hexagonal", "neighbours_ang": "3 C at 1.543, 1 C at 1.565", "bader_charge_e": -0.01}, {"element": "C", "height_ang": -1.8, "stacking": "cubic", "neighbours_ang": "4 C at 1.542", "bader_charge_e": 0.01}, {"element": "C", "height_ang": -0.26, "stacking": "cubic", "neighbours_ang": "4 C at 1.541", "bader_charge_e": 0.0}]}, "perfect_crystal_r2SCAN": {"space_group": "Fd-3m (227)", "unstrained_cell_to_which_the_indices_refer": {"a_ang": 3.56, "b_ang": 3.56, "c_ang": 3.56, "alpha": 90.0, "beta": 90.0, "gamma": 90.0}, "bulk_modulus_at_fixed_shape_and_sites_GPa": 452, "unstrained_gap_eV": 4.36, "atoms": [{"element": "C", "neighbours_ang": "4 C at 1.541", "bader_charge_e": 0.0}]}, "structure_r2SCAN": {"space_group": "P-3m1 (164)", "cell_ang": [[2.517, 0.0, 0.0], [1.259, 2.18, 0.0], [0.0, 0.0, 49.383]], "atoms_ang": ["C 0.000 0.000 -0.028", "C 0.000 0.000 1.513", "C 2.517 1.453 2.027", "C 2.517 1.453 3.568", "C 1.259 0.727 4.082", "C 1.259 0.727 5.624", "C 0.000 0.000 6.138", "C 0.000 0.000 7.679", "C 2.517 1.453 8.193", "C 2.517 1.453 9.734", "C 1.259 0.727 10.248", "C 1.259 0.727 11.789", "C 0.000 0.000 12.303", "C 0.000 0.000 13.845", "C 2.517 1.453 14.359", "C 2.517 1.453 15.900", "C 1.259 0.727 16.414", "C 1.259 0.727 17.955", "C 0.000 0.000 18.469", "C 0.000 0.000 20.009", "C 2.517 1.453 20.526", "C 2.517 1.453 22.092", "C 0.000 0.000 22.609", "C 0.000 0.000 24.149", "C 1.259 0.727 24.663", "C 1.259 0.727 26.203", "C 2.517 1.453 26.720", "C 2.517 1.453 28.286", "C 1.259 0.727 28.803", "C 1.259 0.727 30.343", "C 0.000 0.000 30.857", "C 0.000 0.000 32.399", "C 2.517 1.453 32.912", "C 2.517 1.453 34.454", "C 1.259 0.727 34.968", "C 1.259 0.727 36.509", "C 0.000 0.000 37.023", "C 0.000 0.000 38.564", "C 2.517 1.453 39.078", "C 2.517 1.453 40.620", "C 1.259 0.727 41.133", "C 1.259 0.727 42.675", "C 0.000 0.000 43.189", "C 0.000 0.000 44.730", "C 2.517 1.453 45.244", "C 2.517 1.453 46.785", "C 1.259 0.727 47.299", "C 1.259 0.727 48.841"]}, "run_times": ["r²SCAN relaxation of the perfect crystal, in our DFT code (2 atoms): 6 s on 8 vCPUs (AMD EPYC).", "r²SCAN relaxation of a fault, with single points of it and of the perfect crystal, in our DFT code (48 atoms): 60 s on 16 vCPUs (AMD EPYC).", "HSE06 single points on r²SCAN's structures, in our DFT code (48 atoms): 327 s on 16 vCPUs (AMD EPYC).", "PBEsol search for the perfect crystal's volume, in our DFT code (2 atoms): 3 s on 8 vCPUs (AMD EPYC).", "PBEsol single points on r²SCAN's structures, in our DFT code (48 atoms): 38 s on 16 vCPUs (Intel Xeon).", "LDA search for the perfect crystal's volume, in our DFT code (2 atoms): 3 s on 8 vCPUs (AMD EPYC).", "LDA single points on r²SCAN's structures, in our DFT code (48 atoms): 74 s on 16 vCPUs (Intel Xeon).", "TASK single points on r²SCAN's structures, in our DFT code (48 atoms): 35 s on 16 vCPUs (AMD EPYC)."]}